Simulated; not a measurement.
{"formula": "Ca6Al2O", "space_group": "C2/m", "property": "surface energy and work function", "of": {"face": "(0 0 1)", "termination": "Ca, with Al at 0.24 Å beneath it as cut"}, "method": {"name": "r²SCAN on a slab", "program": "dft", "known_error": "In our r²SCAN tests on four faces of Fe and Ni, work functions were 0.25 to 1.0 eV too low, and Fe's mean surface energy matched measurement; other magnets' are untested."}, "notes": ["The slab was started in the crystal's magnetic order, and no other was tried at the face.", "The surface stress is rough: in our test on one face of a metal, it went from 0.8 to 1.9 N/m with the mesh and the thickness.", "The cut breaks 14.3 Ca–Al (3.23 to 3.63 Å) bonds per nm², for the two new faces together.", "The slab is bare and stoichiometric. A learned potential (PET-OMat) chose its cut and starting positions, from which r²SCAN relaxed it. A reconstruction may have been missed, and no other thickness was tried."], "caution": "The crystal's structure or ground state is in some doubt; see the notes after the results.", "structure": {"cell": {"a": 11.832, "b": 7.116, "c": 7.189, "beta": 127.43}, "sites": [["Ca", "4i", 0.2459, 0, 0.2946], ["Ca", "8j", 0.0271, 0.2389, 0.7902], ["Al", "4i", 0.2495, 0, 0.7468], ["O", "2a", 0, 0, 0]], "relaxed_in": "r²SCAN", "starting_structure": "a calculated one from the Alexandria database", "slab": {"atoms": 18, "thickness_A": 11.4, "surface_cell": {"a": 6.9, "b": 6.9, "gamma": 117.9}}}, "values": {"surface_energy_J_per_m2": 0.73, "work_function_eV": 3.41, "tensile_surface_stress_averaged_over_directions_N_per_m": 0.5, "outer_atoms_move_out_from_slab_middle_A": {"Ca": 0.19}}, "ground_state": {"method": "r²SCAN", "program": "dft", "energy_above_hull_meV_per_atom": 52, "magnetic_order": "ferromagnetic", "kind_of_order_is_decided_in_this_method": false}, "notes_on_the_results": {"notes": ["The remaining notes are on the crystal's structure and ground state.", "The magnetic order is undecided, since a rougher run with opposed spins, which are slight within the atomic spheres, ended near or below parallel spins and wasn't followed up. DFT often gives a metal weak moments that the real one lacks, so this one's may not be real."]}, "run_times": {"this_property": ["The learned potential PET-OMat, first guess at the structure, which DFT may not use (9 atoms): 9 s on 4 vCPUs (Intel Xeon).", "The learned potential PET-OMat, screening and relaxations of candidate slabs, 3 runs (at most 96 atoms): from 37 s (1 face) to 4.3 min (12 faces) on 16 vCPUs, summing to 5.8 min.", "r²SCAN relaxation in a fixed cell, 3 runs (spin-polarised, cell with vacuum): from 77 s (18 atoms, 36 k-points, 5 steps) to 8.2 min (36 atoms, 24 k-points, 8 steps) on 16 vCPUs (AMD EPYC), summing to 11 min.", "r²SCAN single point, 6 runs (spin-polarised): from 30 s (9 atoms, 768 k-points) to 5.5 min (36 atoms, 48 k-points, cell with vacuum) on 16 vCPUs (AMD EPYC), summing to 10 min.", "Together these used 7.2 vCPU-hours.", "These runs were for 3 cuts of its faces together."]}}